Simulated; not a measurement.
{"formula": "Sc3CrO6", "space_group": "R-3", "property": "relaxed structure and ground state", "method": {"name": "B3LYP", "program": "dft", "in_general": "The crystal is relaxed with density functional theory in a plane-wave PAW code, using B3LYP, a hybrid functional that was fitted to molecules, with a fifth of exact exchange, with spin. DFT starts from a learned potential's guess (PET-MAD or PET-OMat) where that lies near the starting structure, and from the starting structure too where the guess goes far. A few collinear magnetic orders are tried wherever a moment survives, and the relaxation keeps the starting symmetry unless such an order lowers it. All this is at 0 K, for perfectly ordered crystals, without zero-point energy, spin–orbit coupling, a Hubbard U or long-range dispersion forces. Here r²SCAN relaxes each crystal first and searches its magnetic orders. B3LYP then relaxes it again on a coarser k-mesh, and its energy is corrected to the usual mesh by the change that r²SCAN shows between the two. In HSE06, where we tested it, that leaves an error of about 2 meV per atom in an insulator, and up to 20 in a metal. Where both functionals give a crystal no moments and a gap of over 0.15 eV, and r²SCAN shows that the coarser mesh displaces its structure, that is corrected in the same way."}, "structure": {"cell": {"a": 8.821, "c": 10.293}, "sites": [["Sc", "18f", 0.0424, 0.2669, 0.2054], ["Cr", "3a", 0, 0, 0], ["Cr", "3b", 0, 0, 0.5], ["O", "18f", 0.0256, 0.2091, 0.4011], ["O", "18f", 0.027, 0.1864, 0.8783]], "relaxed_in": "B3LYP", "starting_structure": "a calculated one from the Alexandria database", "before_relaxation": {"space_group": "R-3", "cell": {"a": 8.86, "c": 10.345}, "sites": [["Sc", "18f", 0.0423, 0.267, 0.2058], ["Cr", "3a", 0, 0, 0], ["Cr", "3b", 0, 0, 0.5], ["O", "18f", 0.025, 0.2104, 0.4011], ["O", "18f", 0.0273, 0.1868, 0.8772]]}}, "values": {"volume_Å3_per_atom": 11.56, "density_g_per_cm3": 4.06, "formation_energy_eV_per_atom": -3.576, "band_gap_eV": 5.1, "least_direct_gap_eV": 5.11, "magnetic_order": "antiferromagnetic", "net_spin_moment_μB_per_formula_unit": 0.0, "largest_atomic_spin_moment_μB": 2.48}, "notes_on_the_results": {"notes": ["Relaxed Sc₃CrO₆: space group R-3, 20 atoms in the primitive cell, 11.56 Å³ per atom, 4.06 g/cm³", "Neighbours: Sc has 6 O at 2.06 to 2.19 Å. Cr1 has 6 O at 1.98 Å [CrO₆ octahedron, angles 84 to 96°]. Cr2 has 6 O at 2.02 Å [CrO₆ octahedron, angles 83 to 97°]. O1 has 1 Cr at 2.02 Å and 3 Sc (1 at 2.06, 1 at 2.18 and 1 at 2.19 Å). O2 has 1 Cr at 1.98 Å and 3 Sc (2 at 2.11 and 1 at 2.15 Å). The shortest Sc–Cr distance is 3.05 Å and Sc–Sc 3.25 Å.", "Formation energy: −3.576 eV per atom, from hcp Sc (space group P6_3/mmc, ferromagnetic in the lowest state that our search found in B3LYP, unlike the real metal), antiferromagnetic bcc Cr (space group Im-3m) and O₂ molecules.", "Magnetism: undecided, since B3LYP can't rank its best parallel and opposed orders. The results here are for the one that is antiferromagnetic, with no net moment. Spins are opposed in half of the Cr1–Cr2 pairs at 5.15 Å and in half at 5.37 Å. The spins form (001) layers 1.7 Å apart, two up and two down. The moments within atomic spheres, whose radii are about 0.4 of each atom's shortest bond and so grow with it, are Cr1 ±2.42, Cr2 ±2.48 μB. r²SCAN searched the magnetic orders from seven collinear starts, and its best with opposed spins was then relaxed in B3LYP, as were parallel spins. In B3LYP it lies 0.4 meV per Cr below them, which is too little to rank them. The order that can't be ranked against this one has a net moment. In r²SCAN itself, the best order with opposed spins lies 0.6 meV per Cr below parallel spins.", "r²SCAN had relaxed the crystal to 11.34 Å³ per atom.", "Band gap (B3LYP): 5.10 eV, indirect. The least direct gap is 5.11 eV. That is in the zone of the magnetic cell, which is twice as large as the crystal's primitive cell and folds its bands. On this structure r²SCAN's gap is 3.05 eV, and direct."]}, "run_times": {"this_calculation": ["The learned potential PET-OMat, first guess at the structure, which DFT may not use (20 atoms): 12 s on 4 vCPUs (AMD EPYC).", "r²SCAN single point, 7 runs: from 6 s (20 atoms, 16 k-points, spin-polarised) to 20 s (40 atoms, 16 k-points, spin-polarised, light settings) on 4 vCPUs (Intel Xeon), summing to 79 s.", "r²SCAN single point, 10 runs (spin-polarised): from 6 s (20 atoms, 196 k-points) to 30 s (40 atoms, 108 k-points) on 16 vCPUs, summing to 2.5 min.", "r²SCAN relaxation (20 atoms, 54 k-points, spin-polarised, 4 steps): 5 s on 16 vCPUs (AMD EPYC).", "B3LYP single point, 2 runs (spin-polarised): 18 s (20 atoms, 16 k-points) and 45 s (40 atoms, 2×2×2 k-mesh) on 16 vCPUs (AMD EPYC).", "PBEsol+U single point, 2 runs (spin-polarised): 7 s (20 atoms, 3×3×3 k-mesh) and 16 s (40 atoms, 9 k-points) on 4 vCPUs (Intel Xeon).", "B3LYP single point, 2 runs (spin-polarised): 43 s (20 atoms, 16 k-points) and 4.7 min (40 atoms, 2×2×2 k-mesh) on 16 vCPUs.", "B3LYP relaxation, 2 runs (spin-polarised, 5 steps): 81 s (40 atoms, 2×2×2 k-mesh) and 2.8 min (20 atoms, 16 k-points) on 16 vCPUs (AMD EPYC).", "r²SCAN single point with band energies, 2 runs (40 atoms, 98 k-points, spin-polarised): 58 s (bands at 44 k-points) and 76 s (bands at 42 k-points) on 16 vCPUs.", "B3LYP single point with band energies (40 atoms, 16 k-points, bands at 2 k-points, spin-polarised): 3.2 min on 16 vCPUs (Intel Xeon).", "Together these used 5.1 vCPU-hours."]}}